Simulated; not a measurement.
{"formula": "Sr2MgRhO6", "space_group": "I4/m", "property": "relaxed structure and formation energy", "method": {"name": "r²SCAN", "program": "dft", "known_error": "On oxides and halides in our tests, it missed measured formation enthalpies by 0.07 eV per atom and volumes by 1% on average. Its competing phases and elements may have used one too. Put on one zero, their energies agreed within 0.13 meV per atom in nine of ten, but about one magnetic run in fifty ended in another state."}, "notes": ["A learned potential took the relaxation's first steps, and DFT finished it. No distortion of lower symmetry was looked for, except any that an order of spins or orbitals brings, so the crystal may be unstable against one.", "The hull is built from a list of measured and predicted phases of these elements, in the same method. Most of those were relaxed by a learned potential and then loosely by DFT, which in a few left the potential's cell as it was.", "In our tests the cohesive energies of 22 transition metals missed by 0.4 eV per atom on average, and a compound carries its elements' errors in proportion.", "A label such as O1 counts that element's sites, in the structure's order.", "The formation energy is relative to fcc Sr (ferromagnetic in r²SCAN, unlike the real metal; the moments lower that metal by about 8 meV per Sr atom), hcp Mg, fcc Rh and O₂ molecules.", "Its gap is called direct or indirect in the zone of the magnetic cell, which is twice as large as the crystal's primitive cell and folds its bands.", "The calculation leaves out spin–orbit coupling, which is strong on Rh, and can change or remove the moments, and with them the order and any gap.", "r²SCAN can choose the wrong magnetic order, or give one to a crystal that really has none."], "caution": "Some of these results are doubtful; see the notes after them.", "values": {"formation_energy_eV_per_atom": -2.2, "energy_above_hull_meV_per_atom": 0, "cohesive_energy_eV_per_atom": 4.98, "band_gap_eV": 0.29, "gap_is_direct": true, "least_direct_gap_eV": 0.29, "density_g_per_cm3": 5.45, "volume_Å3_per_atom": 12.13, "magnetic_order": "antiferromagnetic", "kind_of_order_is_decided_in_this_method": true, "net_moment_μB_per_formula_unit": 0.0, "dimensions_of_bonding": 3, "is_polar": false, "nearest_neighbours_Å": {"Rh–O": 1.91, "Mg–O": 2.03, "Sr–O": 2.61}, "neighbours": {"Sr": "12 O (4 at 2.61, 4 at 2.77 and 4 at 2.98 Å) [SrO₁₂ cuboctahedron]", "Mg": "6 O (4 at 2.03 and 2 at 2.04 Å) [MgO₆ octahedron]", "Rh": "6 O (4 at 1.91 and 2 at 1.92 Å) [RhO₆ octahedron]", "O1": "1 Rh at 1.92 Å, 1 Mg at 2.04 Å and 4 Sr at 2.77 Å", "O2": "1 Rh at 1.91 Å, 1 Mg at 2.03 Å and 4 Sr (2 at 2.61 and 2 at 2.98 Å)"}, "shortest_distances_of_other_pairs_Å": {"Sr–Mg": 3.4, "Sr–Rh": 3.4, "Sr–Sr": 3.91, "Mg–Rh": 3.91}, "lowest_mixture_of_other_formulas": [{"formula": "SrRhO3", "space_group": "Cmcm", "share_of_atoms": 0.5, "formation_energy_eV_per_atom": -1.853, "structure_is_by_analogy": true}, {"formula": "SrO2", "space_group": "C2/c", "share_of_atoms": 0.3, "formation_energy_eV_per_atom": -2.097, "structure_is_from": "OQMD"}, {"formula": "MgO", "space_group": "Fm-3m", "share_of_atoms": 0.2, "formation_energy_eV_per_atom": -2.973, "structure_is_from": "the Materials Project"}], "energy_above_that_mixture_meV_per_atom": -50}, "structure": {"cell": {"a": 5.534, "c": 7.922}, "sites": [["Sr", "4d", 0, 0.5, 0.25], ["Mg", "2a", 0, 0, 0], ["Rh", "2b", 0, 0, 0.5], ["O", "4e", 0, 0, 0.2576], ["O", "8h", 0.2241, 0.2914, 0]], "relaxed_in": "r²SCAN", "before_relaxation": {"source": "a calculated one from the Alexandria database", "space_group": "P2_1/c", "cell": {"a": 5.652, "b": 5.629, "c": 9.749, "beta": 125.29}, "sites": [["Sr", "4e", 0.2534, 0.0203, 0.7502], ["Mg", "2a", 0, 0, 0], ["Rh", "2d", 0.5, 0, 0.5], ["O", "4e", 0.2041, 0.0058, 0.2569], ["O", "4e", 0.2612, 0.7194, 0.0276], ["O", "4e", 0.3096, 0.2314, 0.0276]]}}, "notes_on_the_results": {"notes": ["The crystal's relaxation began in space group P2_1/c with 20 atoms in the primitive cell, and ended within 0.03 Å of the higher symmetry of space group I4/m.", "Through its 12 O, Sr shares faces with 6 Sr, 4 Mg and 4 Rh, and corners with 12 Sr. Through its 6 O, Mg shares faces with 8 Sr, and corners with 6 Rh. Through its 6 O, Rh shares faces with 8 Sr, and corners with 6 Mg.", "The SrO₂ in the mixture lies 9 meV per atom below a measured form, which is in space group I4/mmm (COD 1010114).", "Another structure of this formula, one from Alexandria in space group P2_1/c, lies 1 meV per atom above the crystal, which counts as a tie, and has nearly the same volume.", "Without a U, the gap in r²SCAN of a compound with moments on an open d shell can be several times too narrow."]}, "run_times": {"relaxation_and_ground_state": ["The learned potential PET-MAD, first guess at the structure, which DFT may not use (20 atoms): 13 s on 4 vCPUs (AMD EPYC).", "r²SCAN single point (20 atoms, 36 k-points, spin-polarised): 20 s on 4 vCPUs (AMD EPYC).", "r²SCAN single point, 14 runs: from 8 s (20 atoms, 120 k-points, light settings) to 31 s (40 atoms, 60 k-points, spin-polarised, light settings) on 16 vCPUs (AMD EPYC), summing to 4.2 min.", "r²SCAN relaxation, 3 runs (spin-polarised): from 42 s (20 atoms, 150 k-points, 8 steps) to 1.9 min (40 atoms, 96 k-points, 8 steps) on 16 vCPUs (AMD EPYC), summing to 3.5 min.", "r²SCAN single point with band energies, 3 runs (20 atoms, 150 k-points, spin-polarised): from 20 s (bands at 15 k-points) to 39 s (bands at 275 k-points) on 16 vCPUs (AMD EPYC), summing to 86 s.", "Together these used 2.5 vCPU-hours."]}}